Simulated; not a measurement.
{"formula": "HfFe4Au", "space_group": "F-43m", "property": "electric field gradients and quadrupole couplings", "method": {"name": "r²SCAN", "program": "dft", "known_error": "In our tests on 74 crystals, none a known magnet or with a U, 83 quadrupole couplings lay typically 10% from the measured ones, but small ones can be far off, and in four salts with nearly degenerate d orbitals Fe's Mössbauer splittings were mostly 1.6 to 3 times too large."}, "notes": ["The gradients are for atoms at rest. Vzz is the tensor's principal value of largest size.", "Spin–orbit coupling is left out, which can move the gradients at and beside Hf and Au. In our tests it moved some heavy elements' by next to nothing, and Bi's in Bi₂Se₃ by over half.", "The gradients are those of the magnetic state, whose order, uneven filling of the orbitals or slight distortion can give a site a gradient or an asymmetry that the structure's symmetry forbids. Where it makes a site's atoms differ, the largest is given.", "The remaining notes are on the crystal's structure and ground state.", "r²SCAN puts the magnetic metals Cr, Fe and Co too low in energy beside many of their compounds, so one that has been made can seem unstable, most of all where that element is among its competing phases.", "r²SCAN can give a metal moments that are too large, or that the real one lacks, and can choose the wrong order."], "values": {"sites": {"Hf": {"Vzz_1e21_V_per_m2": 0.0}, "Fe": {"Vzz_1e21_V_per_m2": -6.5, "asymmetry": 0.0, "Vzz_axis": "along ⟨111⟩"}, "Au": {"Vzz_1e21_V_per_m2": 0.0}}}, "structure": {"cell": {"a": 6.943}, "sites": [["Hf", "4a", 0, 0, 0], ["Fe", "16e", 0.626, 0.626, 0.626], ["Au", "4c", 0.25, 0.25, 0.25]], "relaxed_in": "r²SCAN", "starting_structure": "a calculated one from the Alexandria database"}, "ground_state": {"method": "r²SCAN", "program": "dft", "energy_above_hull_meV_per_atom": 65, "magnetic_order": "ferrimagnetic"}, "notes_on_the_results": {"notes": ["Among the atoms of Fe, Vzz lies along 4 different directions.", "By Löwdin's projections, Fe's d orbitals hold 6.78 electrons, and dxy + dx²−y² − (dxz + dyz)/2 − dz² is −0.06, with z along the axis of Vzz. These counts move charge from anions to cations, so they compare only between sites with like neighbours, and to about 0.03 electron. A positive imbalance makes Vzz more positive, but uneven p orbitals, which aren't counted, often outweigh it."]}, "run_times": {"this_property": ["r²SCAN single point with electric field gradients (6 atoms, 17×17×17 k-mesh, spin-polarised): 46 s on 16 vCPUs (Intel Xeon).", "r²SCAN single point with electric field gradients (6 atoms, 13×13×13 k-mesh, spin-polarised): 2.4 min on 4 vCPUs (Intel Xeon).", "r²SCAN single point (6 atoms, 1,024 k-points, spin-polarised): 77 s on 4 vCPUs (Intel Xeon).", "Together these used 27 vCPU-minutes."]}}